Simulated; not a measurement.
{"formula": "BaNiGe", "space_group": "Pnma", "property": "electric field gradients and quadrupole couplings", "method": {"name": "r²SCAN", "program": "our DFT code", "known_error": "In our tests on 74 crystals, 83 quadrupole couplings of various elements lay typically 10% from the measured ones, and within 25% four times in five, though small ones can be far off."}, "notes": ["The gradients are for atoms at rest. Vzz is the tensor's principal value of largest size. A coupling is the size of eQVzz/h, for the isotope's tabulated quadrupole moment Q (Stone, IAEA, INDC(NDS)-0833, 2021).", "The gradient at Ni is less sure than the known error says. In our repeats of gradients over 0.3 × 10²¹ V/m² that passed our other checks, our DFT code's and VASP's sizes differed by over a quarter at 17 of 48 sites of Ni and 12 of 44 of Ir, against 4% of all others."], "caution": "Some of these results are doubtful; see the notes after them.", "structure": {"cell": {"a": 6.014, "b": 4.175, "c": 12.05}, "sites": [["Ba", "4c", 0.1184, 0.25, 0.1484], ["Ni", "4c", 0.0944, 0.25, 0.4594], ["Ge", "4c", 0.3716, 0.25, 0.8811]], "relaxed_in": "r²SCAN", "starting_structure": "a measured one from the Crystallography Open Database"}, "values": {"sites": {"Ba": {"Vzz_1e21_V_per_m2": -7.72, "asymmetry": 0.69, "Vzz_axis": "at 15° to its shortest bond (to Ni)", "isotope": "137Ba", "quadrupole_coupling_size_MHz": 44.1, "highest_NQR_line_MHz": 23.7}, "Ni": {"Vzz_1e21_V_per_m2": -2.87, "asymmetry": 0.43, "isotope": "61Ni", "quadrupole_coupling_size_MHz": 11.2, "highest_NQR_line_MHz": 5.8}, "Ge": {"Vzz_1e21_V_per_m2": -10.1, "asymmetry": 0.95, "isotope": "73Ge", "quadrupole_coupling_size_MHz": 47.7, "highest_NQR_line_MHz": 7.34}}}, "ground_state": {"method": "r²SCAN", "program": "our DFT code", "energy_above_hull_meV_per_atom": 0, "magnetic_order": "none"}, "notes_on_the_results": {"notes": ["At Ni and Ge, a coarser mesh of k-points may change the gradient by up to a quarter, or by 0.04 × 10²¹ V/m² where it is small.", "Where the asymmetry is near 1, Vzz's sign and axis say little."]}, "run_times": {"this_property": ["Our DFT code, r²SCAN single point with electric field gradients, 2 runs (12 atoms): 12 s (288 k-points) and 20 s (616 k-points) on 16 vCPUs (AMD EPYC)."]}}